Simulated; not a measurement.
{"formula": "C10H4F2I2N2", "space_group": "C2/c", "property": "electric field gradients and quadrupole couplings", "method": {"name": "r²SCAN+rVV10", "program": "dft", "known_error": "In our tests on 74 crystals, 83 quadrupole couplings of various elements lay typically 10% from the measured ones, and within 25% four times in five, though small ones can be far off."}, "notes": ["The gradients are for atoms at rest. Vzz is the tensor's principal value of largest size. A coupling is the size of eQVzz/h, for the isotope's tabulated quadrupole moment Q (Stone, IAEA, INDC(NDS)-0833, 2021). A site's number counts its element's sites in the structure's order.", "Spin–orbit coupling is left out, which can move the gradients at and beside I. In our tests it moved some heavy elements' by next to nothing, and Bi's in Bi₂Se₃ by over half.", "Our tests had no ²H, and no ¹⁴N in a molecule. Where water or a CH₃, NH₃ or NH₄ group turns, a measured coupling is an average, and can be far smaller.", "The remaining notes are on the crystal's structure and ground state.", "In a crystal of molecules, the gap in r²SCAN+rVV10 was typically 35 to 45% narrower than by G₀W₀ in our tests."], "caution": "Some of these results are doubtful; see the notes after them.", "values": {"sites": {"C1": {"Vzz_1e21_V_per_m2": -2.87, "asymmetry": 0.62}, "C2": {"Vzz_1e21_V_per_m2": 1.02, "asymmetry": 0.73}, "C3": {"Vzz_1e21_V_per_m2": 2.27, "asymmetry": 0.26}, "C4": {"Vzz_1e21_V_per_m2": -3.45, "asymmetry": 0.65}, "C5": {"Vzz_1e21_V_per_m2": 2.98, "asymmetry": 0.81}, "H1": {"Vzz_1e21_V_per_m2": 2.9, "asymmetry": 0.08, "isotope": "2H", "quadrupole_coupling_size_MHz": 0.2, "highest_NQR_line_MHz": 0.154}, "H2": {"Vzz_1e21_V_per_m2": 2.79, "asymmetry": 0.07, "isotope": "2H", "quadrupole_coupling_size_MHz": 0.193, "highest_NQR_line_MHz": 0.148}, "N": {"Vzz_1e21_V_per_m2": -8.15, "asymmetry": 0.07, "isotope": "14N", "quadrupole_coupling_size_MHz": 4.03, "highest_NQR_line_MHz": 3.09}, "I": {"Vzz_1e21_V_per_m2": 119, "asymmetry": 0.14, "Vzz_axis": "towards a neighbouring C", "isotope": "127I", "quadrupole_coupling_size_MHz": 1975, "highest_NQR_line_MHz": 590}, "F": {"Vzz_1e21_V_per_m2": 26.7, "asymmetry": 0.22}}}, "structure": {"cell": {"a": 10.645, "b": 11.509, "c": 9.652, "beta": 106.67}, "sites": [["C", "8f", 0.0184, 0.2211, 0.427], ["C", "8f", 0.0198, 0.3042, 0.1828], ["C", "8f", 0.0287, 0.2284, 0.9526], ["C", "8f", 0.0981, 0.3935, 0.1551], ["C", "8f", 0.1107, 0.3193, 0.9433], ["H", "8f", 0.0016, 0.1635, 0.8683], ["H", "8f", 0.1507, 0.3271, 0.8521], ["N", "8f", 0.1442, 0.4029, 0.0438], ["I", "8f", 0.1555, 0.0909, 0.4255], ["F", "8f", 0.1307, 0.48, 0.2511]], "relaxed_in": "r²SCAN+rVV10", "starting_structure": "a measured one from the Crystallography Open Database"}, "ground_state": {"method": "r²SCAN+rVV10", "program": "dft", "energy_above_hull_meV_per_atom": 340, "magnetic_order": "none"}, "notes_on_the_results": {"notes": ["Among the atoms of I, Vzz lies along 2 different directions.", "By Löwdin's projections, I's p orbital along the axis of Vzz holds 1.03 electrons, and the two across it 1.93 each on average. These counts move charge from anions to cations, so they compare only between sites with like neighbours, and to about 0.03 electron. In our tests such counts followed large changes of a gradient, but not always those of about 10%.", "Where the asymmetry is near 1, Vzz's sign and axis say little.", "The remaining notes are on the crystal's structure and ground state.", "The crystal's relaxation began in space group P-1 with 40 atoms in the primitive cell, and ended within 0.03 Å of the higher symmetry of space group C2/c."]}, "run_times": {"this_property": ["r²SCAN+rVV10 single point with electric field gradients (40 atoms, 75 k-points): 32 s on 16 vCPUs (Intel Xeon).", "r²SCAN+rVV10 single point (40 atoms, 75 k-points): 29 s on 16 vCPUs (Intel Xeon).", "Together these used 16 vCPU-minutes."]}}